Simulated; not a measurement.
{"formula": "Cs2AgU3S8", "space_group": "Cm", "property": "a calculation that gave no result", "of": {"calculation": "a calculation of field gradients", "settings": {"element": "S", "spin_orbit": false}}, "method": {"name": "a calculation of field gradients, for the crystal as relaxed in r²SCAN+rVV10", "program": "dft"}, "notes": ["The remaining notes are on the crystal's structure and ground state.", "A partly filled 5f shell has several states in r²SCAN, and a calculation can end in one that is up to 0.1 eV per atom above the lowest, with another gap and another ranking of the magnetic orders. An order of the 5f electrons can distort a crystal far more here than it really does: in our tests it strained a cubic one by 3.5%.", "The ground state's moments on uranium are the spins alone, without the orbital moments that spin–orbit coupling brings. The real moments on uranium, and their order, may be quite different, or they may vanish.", "r²SCAN puts the filled 5f levels of uranium too high and the empty ones too low, which can close a gap, and then makes its magnetic order unreliable.", "r²SCAN+rVV10 can give a metal moments that are too large, or that the real one lacks, and can choose the wrong order."], "caution": "The crystal's structure or ground state is in some doubt; see the notes after the results.", "structure": {"cell": {"a": 13.992, "b": 7.87, "c": 8.469, "beta": 105.36}, "sites": [["Cs", "2a", 0, 0, 0], ["Cs", "2a", 0.3381, 0, 0.0135], ["Ag", "2a", 0.4559, 0, 0.5347], ["U", "2a", 0.9188, 0, 0.4933], ["U", "4b", 0.1712, 0.252, 0.5014], ["S", "2a", 0.1165, 0, 0.6782], ["S", "2a", 0.2105, 0, 0.3235], ["S", "2a", 0.6408, 0, 0.6937], ["S", "2a", 0.723, 0, 0.3199], ["S", "4b", 0.3621, 0.2534, 0.6675], ["S", "4b", 0.482, 0.2554, 0.3264]], "relaxed_in": "r²SCAN+rVV10", "starting_structure": "a calculated one from the Alexandria database"}, "ground_state": {"method": "r²SCAN+rVV10", "program": "dft", "energy_above_hull_meV_per_atom": 61, "magnetic_order": "ferromagnetic", "kind_of_order_is_decided_in_this_method": false}, "notes_on_the_results": {"notes": ["The electrons settled in another state when they were calculated again.", "The remaining notes are on the crystal's structure and ground state.", "The crystal's relaxation moved far from the starting structure.", "The crystal's relaxation began in space group R3m with 14 atoms in the primitive cell, and didn't keep that symmetry.", "The magnetic order is undecided, since an order that lay near or below parallel spins in rougher runs has no final run on this structure.", "The ground state's bands, in r²SCAN+rVV10, touch or overlap only slightly, and that functional can close a real gap.", "Spin–orbit coupling takes the ground state's density of states at the Fermi level from 0.11 to 0.15 per eV per atom."]}, "run_times": {"this_calculation": ["r²SCAN+rVV10 single point with electric field gradients, 3 runs (14 atoms, 240 k-points, spin-polarised): 5.1 to 16 min each on 16 vCPUs, summing to 27 min."]}}